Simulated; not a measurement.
{"formula": "Nb4GaGeC2", "space_group": "P-6m2", "property": "electric field gradients and quadrupole couplings", "method": {"name": "r²SCAN", "program": "dft", "known_error": "In our tests on 74 crystals, 83 quadrupole couplings of various elements lay typically 10% from the measured ones, and within 25% four times in five, though small ones can be far off."}, "notes": ["The gradients are for atoms at rest. Vzz is the tensor's principal value of largest size. A coupling is the size of eQVzz/h, for the isotope's tabulated quadrupole moment Q (Stone, IAEA, INDC(NDS)-0833, 2021). A site's number counts its element's sites in the structure's order.", "At Nb1, Nb2, Ge and C, a coarser mesh of k-points may change the gradient by up to a quarter, or by 0.04 × 10²¹ V/m² where it is small."], "caution": "Some of these results are doubtful; see the notes after them.", "structure": {"cell": {"a": 3.202, "c": 12.979}, "sites": [["Nb", "2g", 0, 0, 0.3468], ["Nb", "2h", "1/3", "2/3", 0.1635], ["Ga", "1a", 0, 0, 0], ["Ge", "1d", "1/3", "2/3", 0.5], ["C", "2i", "2/3", "1/3", 0.2542]], "relaxed_in": "r²SCAN", "starting_structure": "a calculated one, made by putting other elements into a structure from the Materials Project or the Crystallography Open Database and relaxing it with the learned potential PET-OMat"}, "values": {"sites": {"Nb1": {"Vzz_1e21_V_per_m2": 0.8, "asymmetry": 0.0, "isotope": "93Nb", "quadrupole_coupling_size_MHz": 6.21, "highest_NQR_line_MHz": 1.04}, "Nb2": {"Vzz_1e21_V_per_m2": 1.9, "asymmetry": 0.0, "isotope": "93Nb", "quadrupole_coupling_size_MHz": 14.7, "highest_NQR_line_MHz": 2.45}, "Ga": {"Vzz_1e21_V_per_m2": -13.4, "asymmetry": 0.0, "Vzz_axis": "along c", "isotope": "69Ga", "quadrupole_coupling_size_MHz": 55.3, "highest_NQR_line_MHz": 27.6}, "Ge": {"Vzz_1e21_V_per_m2": -14.4, "asymmetry": 0.0, "isotope": "73Ge", "quadrupole_coupling_size_MHz": 68.1, "highest_NQR_line_MHz": 11.4}, "C": {"Vzz_1e21_V_per_m2": -0.02}}}, "ground_state": {"method": "r²SCAN", "program": "dft", "energy_above_hull_meV_per_atom": 16, "magnetic_order": "none"}, "notes_on_the_results": {"notes": ["By Löwdin's projections, Ga's p orbital along the axis of Vzz holds 0.97 electrons, and the two across it 0.63 each on average. These counts move charge from anions to cations, so they compare only between sites with like neighbours, and to about 0.03 electron. In our tests such counts followed large changes of a gradient, but not always those of about 10%.", "At C the asymmetry comes out as 0.00. Only Vzz is given as a value, and it shows only that the gradient is near zero, since in a metal so small a one may be mostly the k-mesh's noise."]}, "run_times": {"this_property": ["r²SCAN single point with electric field gradients (8 atoms, 4,375 k-points): 17 s on 16 vCPUs (AMD EPYC).", "r²SCAN single point with electric field gradients (8 atoms, 2,000 k-points): 30 s on 4 vCPUs (AMD EPYC).", "r²SCAN single point (8 atoms, 900 k-points): 28 s on 4 vCPUs (AMD EPYC).", "Together these used 8.4 vCPU-minutes."]}}